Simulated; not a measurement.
{"series": "Wet etching by HF, with 3 further water molecules: SiF₃ bound to an organic group", "what_changes": "the group that leaves", "about": "These values are gathered from the members' own records, and the series may have further members that aren't given here. A pair of members is compared in the methods that have both. The methods disagree on it if two put it in opposite orders, each by more than any stated margin, and it's otherwise too close to tell if one is within that margin. Signs are counted likewise. A percentage is null where the mean size is within the margin. Agreement between methods doesn't show that they're right.", "quantities": [{"quantity": "the free-energy barrier at 25 °C, in kJ/mol, as the largest rise from the separate reactants, their complex or an intermediate", "methods_and_checks": ["Each cluster is a free molecule, whose name gives the bond that breaks after a dash, or as atoms 1 and 2 of its SMILES, and one step's rate isn't a film's etch rate. The functionals' values are def2-TZVPD single points by PySCF 2.15.1, in SMD water unless another continuum is named, on B3LYP-D4's structures, which a learned potential proposed, and with B3LYP-D4's vibrations. Any CCSD(T) is Psi4 1.11's DLPNO, with MP2's correction to the basis limit and ωB97M-V's solvation. The separate reactants are the cluster alone, and the etchant with its waters, each at 1 mol/L but for water, which is pure. Every method's barrier is along the path whose top is the lowest found by ωB97M-V, though it may start from a minimum beside that path, and every method's highest free energy is on that same path, which needn't be the lowest by the other methods. These calculations missed their check against measurements. ωB97M-V's barriers are 13 kJ/mol (17%) off on average for molecules in water, and order 49 of 53 clearly different pairs rightly, but its differences are about as far off as the measured ones are large. Against films' etch rates it's 27 kJ/mol (30%) off for Si, Ge and their compounds, and 44 (54%) too low for metals' oxides. It orders only 24 of 35 clear pairs of films rightly, and wrongly makes nitride faster than silica in dilute HF, and Ge slower than Si in H₂O₂."], "members": [{"member": "SiF₃–CH₃", "note": "Associative.", "ωB97M-V": 141.5, "PBE0-D3(BJ)": 139.0, "r²SCAN-D4": 124.7, "LC-ωPBE-D3(BJ)": 141.8, "CCSD(T)": 150.3, "ωB97M-V in C-PCM": 149.0}, {"member": "SiF₃–C₂H₅", "note": "Associative.", "ωB97M-V": 136.5, "PBE0-D3(BJ)": 134.1, "r²SCAN-D4": 118.7, "LC-ωPBE-D3(BJ)": 136.7, "CCSD(T)": 145.7, "ωB97M-V in C-PCM": 144.8}, {"member": "SiF₃–CH=CH₂", "note": "Associative.", "ωB97M-V": 106.6, "PBE0-D3(BJ)": 102.9, "r²SCAN-D4": 86.1, "LC-ωPBE-D3(BJ)": 108.2, "CCSD(T)": 119.2, "ωB97M-V in C-PCM": 114.8}, {"member": "SiF₃–C₆H₅", "note": "Associative.", "ωB97M-V": 111.1, "PBE0-D3(BJ)": 109.5, "r²SCAN-D4": 93.3, "LC-ωPBE-D3(BJ)": 113.7, "ωB97M-V in C-PCM": 119.6}, {"member": "SiF₃–CH₂OH", "note": "Associative.", "ωB97M-V": 127.2, "PBE0-D3(BJ)": 120.6, "r²SCAN-D4": 112.9, "LC-ωPBE-D3(BJ)": 125.8, "CCSD(T)": 132.4, "ωB97M-V in C-PCM": 126.8}, {"member": "SiF₃–CH₂NH₂", "note": "Associative.", "ωB97M-V": 117.9, "PBE0-D3(BJ)": 116.1, "r²SCAN-D4": 106.6, "LC-ωPBE-D3(BJ)": 119.8, "CCSD(T)": 125.5, "ωB97M-V in C-PCM": 117.8}, {"member": "SiF₃–CH₂F", "note": "Associative.", "ωB97M-V": 126.4, "PBE0-D3(BJ)": 131.8, "r²SCAN-D4": 117.4, "LC-ωPBE-D3(BJ)": 130.4, "CCSD(T)": 135.9, "ωB97M-V in C-PCM": 133.5}, {"member": "SiF₃–CH₂Cl", "note": "Associative.", "ωB97M-V": 124.6, "PBE0-D3(BJ)": 133.0, "r²SCAN-D4": 111.8, "LC-ωPBE-D3(BJ)": 133.5, "CCSD(T)": 139.9, "ωB97M-V in C-PCM": 137.3}, {"member": "SiF₃–CF₃", "note": "Associative.", "ωB97M-V": 113.9, "PBE0-D3(BJ)": 121.3, "r²SCAN-D4": 113.9, "LC-ωPBE-D3(BJ)": 126.8, "ωB97M-V in C-PCM": 107.4}], "agreement": {"margin": 4.0, "all methods": {"on_each_member's_sign": {"agree": 9, "disagree": 0}, "on_each_pair's_order": {"agree": 23, "disagree": 3, "too_close_to_tell": 10}}, "PBE0-D3(BJ) against ωB97M-V": {"on_each_member's_sign": {"agree": 9, "disagree": 0}, "on_each_pair's_order": {"agree": 28, "disagree": 0, "too_close_to_tell": 8}, "mean_difference": 0.289, "mean_absolute_difference_as_percent_of_the_mean_size": 3.6, "mean_absolute_difference_in_changes_between_members_as_percent_of_their_mean_size": 43.8}, "r²SCAN-D4 against ωB97M-V": {"on_each_member's_sign": {"agree": 9, "disagree": 0}, "on_each_pair's_order": {"agree": 27, "disagree": 0, "too_close_to_tell": 9}, "mean_difference": -13.4, "mean_absolute_difference_as_percent_of_the_mean_size": 10.9, "mean_absolute_difference_in_changes_between_members_as_percent_of_their_mean_size": 50.0}, "LC-ωPBE-D3(BJ) against ωB97M-V": {"on_each_member's_sign": {"agree": 9, "disagree": 0}, "on_each_pair's_order": {"agree": 28, "disagree": 0, "too_close_to_tell": 8}, "mean_difference": 3.44, "mean_absolute_difference_as_percent_of_the_mean_size": 3.1, "mean_absolute_difference_in_changes_between_members_as_percent_of_their_mean_size": 36.5}, "ωB97M-V in C-PCM against ωB97M-V": {"on_each_member's_sign": {"agree": 9, "disagree": 0}, "on_each_pair's_order": {"agree": 28, "disagree": 1, "too_close_to_tell": 7}, "mean_difference": 5.03, "mean_absolute_difference_as_percent_of_the_mean_size": 5.4, "mean_absolute_difference_in_changes_between_members_as_percent_of_their_mean_size": 48.4}, "CCSD(T) against ωB97M-V": {"on_each_member's_sign": {"agree": 7, "disagree": 0}, "on_each_pair's_order": {"agree": 18, "disagree": 0, "too_close_to_tell": 3}, "mean_difference": 9.74, "mean_absolute_difference_as_percent_of_the_mean_size": 7.7, "mean_absolute_difference_in_changes_between_members_as_percent_of_their_mean_size": 28.4}}}, {"quantity": "the path's highest free energy above the separate reactants at 25 °C, in kJ/mol", "methods_and_checks": ["Each cluster is a free molecule, whose name gives the bond that breaks after a dash, or as atoms 1 and 2 of its SMILES, and one step's rate isn't a film's etch rate. The functionals' values are def2-TZVPD single points by PySCF 2.15.1, in SMD water unless another continuum is named, on B3LYP-D4's structures, which a learned potential proposed, and with B3LYP-D4's vibrations. Any CCSD(T) is Psi4 1.11's DLPNO, with MP2's correction to the basis limit and ωB97M-V's solvation. The separate reactants are the cluster alone, and the etchant with its waters, each at 1 mol/L but for water, which is pure. Every method's barrier is along the path whose top is the lowest found by ωB97M-V, though it may start from a minimum beside that path, and every method's highest free energy is on that same path, which needn't be the lowest by the other methods. These calculations missed their check against measurements. ωB97M-V's barriers are 13 kJ/mol (17%) off on average for molecules in water, and order 49 of 53 clearly different pairs rightly, but its differences are about as far off as the measured ones are large. Against films' etch rates it's 27 kJ/mol (30%) off for Si, Ge and their compounds, and 44 (54%) too low for metals' oxides. It orders only 24 of 35 clear pairs of films rightly, and wrongly makes nitride faster than silica in dilute HF, and Ge slower than Si in H₂O₂."], "members": [{"member": "SiF₃–CH₃", "ωB97M-V": 141.5, "PBE0-D3(BJ)": 139.0, "r²SCAN-D4": 124.7, "LC-ωPBE-D3(BJ)": 141.8, "CCSD(T)": 150.3, "ωB97M-V in C-PCM": 149.0}, {"member": "SiF₃–C₂H₅", "ωB97M-V": 136.5, "PBE0-D3(BJ)": 134.1, "r²SCAN-D4": 118.7, "LC-ωPBE-D3(BJ)": 136.7, "CCSD(T)": 145.7, "ωB97M-V in C-PCM": 144.8}, {"member": "SiF₃–CH=CH₂", "ωB97M-V": 106.6, "PBE0-D3(BJ)": 102.9, "r²SCAN-D4": 86.1, "LC-ωPBE-D3(BJ)": 108.2, "CCSD(T)": 119.2, "ωB97M-V in C-PCM": 114.8}, {"member": "SiF₃–C₆H₅", "ωB97M-V": 111.1, "PBE0-D3(BJ)": 109.5, "r²SCAN-D4": 93.3, "LC-ωPBE-D3(BJ)": 113.7, "ωB97M-V in C-PCM": 119.6}, {"member": "SiF₃–CH₂OH", "ωB97M-V": 121.5, "PBE0-D3(BJ)": 117.0, "r²SCAN-D4": 100.2, "LC-ωPBE-D3(BJ)": 121.9, "CCSD(T)": 132.4, "ωB97M-V in C-PCM": 126.8}, {"member": "SiF₃–CH₂NH₂", "ωB97M-V": 46.8, "PBE0-D3(BJ)": 50.3, "r²SCAN-D4": 33.6, "LC-ωPBE-D3(BJ)": 47.7, "CCSD(T)": 56.7, "ωB97M-V in C-PCM": 51.9}, {"member": "SiF₃–CH₂F", "ωB97M-V": 118.6, "PBE0-D3(BJ)": 128.0, "r²SCAN-D4": 105.0, "LC-ωPBE-D3(BJ)": 126.1, "CCSD(T)": 134.7, "ωB97M-V in C-PCM": 133.5}, {"member": "SiF₃–CH₂Cl", "ωB97M-V": 124.6, "PBE0-D3(BJ)": 133.0, "r²SCAN-D4": 111.8, "LC-ωPBE-D3(BJ)": 133.5, "CCSD(T)": 139.9, "ωB97M-V in C-PCM": 137.3}, {"member": "SiF₃–CF₃", "ωB97M-V": 62.4, "PBE0-D3(BJ)": 76.7, "r²SCAN-D4": 60.0, "LC-ωPBE-D3(BJ)": 77.8, "ωB97M-V in C-PCM": 74.3}], "agreement": {"margin": 4.0, "all methods": {"on_each_member's_sign": {"agree": 9, "disagree": 0}, "on_each_pair's_order": {"agree": 32, "disagree": 0, "too_close_to_tell": 4}}, "PBE0-D3(BJ) against ωB97M-V": {"on_each_member's_sign": {"agree": 9, "disagree": 0}, "on_each_pair's_order": {"agree": 33, "disagree": 0, "too_close_to_tell": 3}, "mean_difference": 2.32, "mean_absolute_difference_as_percent_of_the_mean_size": 5.2, "mean_absolute_difference_in_changes_between_members_as_percent_of_their_mean_size": 22.0}, "r²SCAN-D4 against ωB97M-V": {"on_each_member's_sign": {"agree": 9, "disagree": 0}, "on_each_pair's_order": {"agree": 34, "disagree": 0, "too_close_to_tell": 2}, "mean_difference": -15.1, "mean_absolute_difference_as_percent_of_the_mean_size": 14.0, "mean_absolute_difference_in_changes_between_members_as_percent_of_their_mean_size": 17.3}, "LC-ωPBE-D3(BJ) against ωB97M-V": {"on_each_member's_sign": {"agree": 9, "disagree": 0}, "on_each_pair's_order": {"agree": 33, "disagree": 0, "too_close_to_tell": 3}, "mean_difference": 4.2, "mean_absolute_difference_as_percent_of_the_mean_size": 3.9, "mean_absolute_difference_in_changes_between_members_as_percent_of_their_mean_size": 15.8}, "ωB97M-V in C-PCM against ωB97M-V": {"on_each_member's_sign": {"agree": 9, "disagree": 0}, "on_each_pair's_order": {"agree": 33, "disagree": 0, "too_close_to_tell": 3}, "mean_difference": 9.16, "mean_absolute_difference_as_percent_of_the_mean_size": 8.5, "mean_absolute_difference_in_changes_between_members_as_percent_of_their_mean_size": 10.9}, "CCSD(T) against ωB97M-V": {"on_each_member's_sign": {"agree": 7, "disagree": 0}, "on_each_pair's_order": {"agree": 19, "disagree": 0, "too_close_to_tell": 2}, "mean_difference": 11.8, "mean_absolute_difference_as_percent_of_the_mean_size": 10.4, "mean_absolute_difference_in_changes_between_members_as_percent_of_their_mean_size": 10.5}}}, {"quantity": "the free energy of the whole reaction with the neutral reagent, between separate molecules with no explicit water at 25 °C, in kJ/mol", "methods_and_checks": ["Each cluster is a free molecule, whose name gives the bond that breaks after a dash, or as atoms 1 and 2 of its SMILES, and one step's rate isn't a film's etch rate. The functionals' values are def2-TZVPD single points by PySCF 2.15.1, in SMD water unless another continuum is named, on B3LYP-D4's structures, which a learned potential proposed, and with B3LYP-D4's vibrations. Any CCSD(T) is Psi4 1.11's DLPNO, with MP2's correction to the basis limit and ωB97M-V's solvation. The separate reactants are the cluster alone, and the etchant with its waters, each at 1 mol/L but for water, which is pure.", "Against eight measured equilibria, ωB97M-V's net reactions are 28 kJ/mol (109%) too favourable for the four in which HF replaces a borate's OH, and 6 (47%) off on average for the rest.", "Against the NBS tables (Wagman et al., J. Phys. Chem. Ref. Data 11, Suppl. 2, 1982), ωB97M-V in SMD hydrates a lone HF 14 kJ/mol (43%) too weakly, and a water 4 kJ/mol (16%) too strongly, which by itself makes the side with HF too high."], "members": [{"member": "SiF₃–CH₃", "ωB97M-V": -93.1, "PBE0-D3(BJ)": -87.0, "r²SCAN-D4": -101.4, "LC-ωPBE-D3(BJ)": -85.7, "CCSD(T)": -99.3, "ωB97M-V in C-PCM": -100.1}, {"member": "SiF₃–C₂H₅", "ωB97M-V": -101.2, "PBE0-D3(BJ)": -95.3, "r²SCAN-D4": -109.9, "LC-ωPBE-D3(BJ)": -93.6, "CCSD(T)": -107.6, "ωB97M-V in C-PCM": -106.2}, {"member": "SiF₃–CH=CH₂", "ωB97M-V": -103.2, "PBE0-D3(BJ)": -96.5, "r²SCAN-D4": -109.7, "LC-ωPBE-D3(BJ)": -96.7, "CCSD(T)": -108.6, "ωB97M-V in C-PCM": -107.8}, {"member": "SiF₃–C₆H₅", "ωB97M-V": -112.1, "PBE0-D3(BJ)": -104.6, "r²SCAN-D4": -117.7, "LC-ωPBE-D3(BJ)": -104.5, "CCSD(T)": -116.5, "ωB97M-V in C-PCM": -114.3}, {"member": "SiF₃–CH₂OH", "ωB97M-V": -121.8, "PBE0-D3(BJ)": -116.5, "r²SCAN-D4": -130.1, "LC-ωPBE-D3(BJ)": -115.6, "CCSD(T)": -128.4, "ωB97M-V in C-PCM": -125.8}, {"member": "SiF₃–CH₂NH₂", "ωB97M-V": -116.0, "PBE0-D3(BJ)": -110.4, "r²SCAN-D4": -124.6, "LC-ωPBE-D3(BJ)": -108.9, "CCSD(T)": -122.9, "ωB97M-V in C-PCM": -115.6}, {"member": "SiF₃–CH₂F", "ωB97M-V": -133.4, "PBE0-D3(BJ)": -127.9, "r²SCAN-D4": -140.4, "LC-ωPBE-D3(BJ)": -127.6, "CCSD(T)": -140.0, "ωB97M-V in C-PCM": -138.9}, {"member": "SiF₃–CH₂Cl", "ωB97M-V": -122.6, "PBE0-D3(BJ)": -117.0, "r²SCAN-D4": -130.0, "LC-ωPBE-D3(BJ)": -116.0, "CCSD(T)": -127.7, "ωB97M-V in C-PCM": -127.8}, {"member": "SiF₃–CF₃", "ωB97M-V": -180.6, "PBE0-D3(BJ)": -177.1, "r²SCAN-D4": -184.0, "LC-ωPBE-D3(BJ)": -177.4, "CCSD(T)": -187.6, "ωB97M-V in C-PCM": -180.6}], "agreement": {"margin": 4.0, "all methods": {"on_each_member's_sign": {"agree": 9, "disagree": 0}, "on_each_pair's_order": {"agree": 33, "disagree": 0, "too_close_to_tell": 3}}, "PBE0-D3(BJ) against ωB97M-V": {"on_each_member's_sign": {"agree": 9, "disagree": 0}, "on_each_pair's_order": {"agree": 33, "disagree": 0, "too_close_to_tell": 3}, "mean_difference": 5.74, "mean_absolute_difference_as_percent_of_the_mean_size": 4.8, "mean_absolute_difference_in_changes_between_members_as_percent_of_their_mean_size": 4.4}, "r²SCAN-D4 against ωB97M-V": {"on_each_member's_sign": {"agree": 9, "disagree": 0}, "on_each_pair's_order": {"agree": 33, "disagree": 0, "too_close_to_tell": 3}, "mean_difference": -7.09, "mean_absolute_difference_as_percent_of_the_mean_size": 5.9, "mean_absolute_difference_in_changes_between_members_as_percent_of_their_mean_size": 7.1}, "LC-ωPBE-D3(BJ) against ωB97M-V": {"on_each_member's_sign": {"agree": 9, "disagree": 0}, "on_each_pair's_order": {"agree": 33, "disagree": 0, "too_close_to_tell": 3}, "mean_difference": 6.44, "mean_absolute_difference_as_percent_of_the_mean_size": 5.4, "mean_absolute_difference_in_changes_between_members_as_percent_of_their_mean_size": 5.3}, "CCSD(T) against ωB97M-V": {"on_each_member's_sign": {"agree": 9, "disagree": 0}, "on_each_pair's_order": {"agree": 33, "disagree": 0, "too_close_to_tell": 3}, "mean_difference": -6.07, "mean_absolute_difference_as_percent_of_the_mean_size": 5.0, "mean_absolute_difference_in_changes_between_members_as_percent_of_their_mean_size": 3.8}, "ωB97M-V in C-PCM against ωB97M-V": {"on_each_member's_sign": {"agree": 9, "disagree": 0}, "on_each_pair's_order": {"agree": 33, "disagree": 0, "too_close_to_tell": 3}, "mean_difference": -3.68, "mean_absolute_difference_as_percent_of_the_mean_size": 3.1, "mean_absolute_difference_in_changes_between_members_as_percent_of_their_mean_size": 10.7}}}]}